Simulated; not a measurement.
{"formula": "BaAgCuF6", "space_group": "P312", "property": "magnetic ground state among collinear orders", "method": {"name": "r²SCAN", "program": "dft", "known_error": "On insulators without a U in our tests, it told rightly whether a magnet has a net moment or is an antiferromagnet in 124 of 135, missed measured ordered moments by 0.4 μB on average, and gave an order to 9 of 22 that really have none. Its competing phases and elements may have used one too. Put on one zero, their energies agreed within 0.13 meV per atom in nine of ten, but about one magnetic run in fifty ended in another state."}, "notes": ["The moments are spins alone, and a site's is that within a sphere whose radius is about 0.4 of its atom's shortest bond."], "caution": "Some of these results are doubtful; see the notes after them.", "structure": {"cell": {"a": 5.765, "c": 5.201}, "sites": [["Ag", "1a", 0, 0, 0], ["Ba", "1d", "1/3", "2/3", 0.5], ["Cu", "1e", "2/3", "1/3", 0], ["F", "6l", 0.3899, 0.0623, 0.7923]], "relaxed_in": "r²SCAN", "starting_structure": "a calculated one from the Alexandria database"}, "values": {"magnetic_order": "ferromagnetic", "kind_of_order_is_decided_in_this_method": false, "net_moment_μB_per_formula_unit": 2.0, "magnetisation_T": 0.16, "site_moments_μB": {"Ag": 0.16, "Cu": 1.15, "F": 0.11}, "list_of_orders": [{"order": "parallel spins", "energy_meV_per_magnetic_atom": 0}, {"order": "spins opposed in all of the Cu–Cu pairs at 5.20 Å and none at 5.76 Å", "energy_meV_per_magnetic_atom": 0.4}, {"order": "spins opposed in all of the Cu–Cu pairs at 5.20 Å and 2/3 at 5.76 Å", "energy_meV_per_magnetic_atom": 4.6}, {"order": "spins opposed in half of the Cu–Cu pairs at 5.20 Å and 2/3 at 5.76 Å", "energy_meV_per_magnetic_atom": 4.6}]}, "ground_state": {"method": "r²SCAN", "program": "dft", "energy_above_hull_meV_per_atom": 61}, "notes_on_the_results": {"notes": ["By their coarse meshes of k-points, the list's energies can be several meV off.", "The magnetic order is undecided, since the lowest states are too close to rank with confidence. One of them has opposed spins and no net moment, and the values are for another.", "This is the lowest state found from six collinear starts. The list's distances and energies, per Cu, are from rougher runs with fewer k-points, on the structure relaxed from parallel spins. With the full k-points, and relaxed only where that promised a gain, the best other state lies 0.4 meV per Cu higher. The gap depends on the order: in r²SCAN and on the same k-points, another state, with opposed spins and no net moment, has a gap that is 0.06 eV wider. The list leaves out further states, from +4.7 up.", "Without a U, the gap in r²SCAN of a compound with moments on an open d shell can be several times too narrow."]}}